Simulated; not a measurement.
{"formula": "Pt3Si", "space_group": "P4/mbm", "property": "orbital make-up of the electronic states", "method": {"name": "r²SCAN, with Löwdin's projections of the states", "program": "our DFT code", "known_error": "In our tests on 61 crystals, our DFT code and VASP agreed within 0.05 eV on a centre and 1 point on a share nine times in ten, but another choice of orbitals often changes a share by 10 to 60% of itself, and typically moves a centre by 0.1 eV, or by 0.3 for an early metal's d and 0.7 for a metal's p."}, "notes": ["Our DFT code projects the states on free atoms' orbitals, made orthogonal by Löwdin's method, and our own script averages over energy, so counts and shares are approximate.", "A shell's centre is the mean energy of the middle 80% of its filled states, over all its element's atoms, and its marks are the means around their 10% and 90% points. Its count includes its share of the bonds, so a formally empty shell has one too.", "Energies are from the Fermi level, and states are counted down to −12 eV, or −17 for Si 3p. A shell may have gaps between its marks, so its centre is a mean and needn't be a level. Weight in a distant band can pull a mark far out, and the centre too.", "Densities of states are of both spins, and are converged to about 5%, except beside narrow peaks and in dips. Those at the Fermi level are averaged over about 0.1 eV, so beside a steep edge they take in its tail.", "The rest of the states lies in shells that aren't named, such as most elements' outer s, or in no orbital, as between the atoms. Most metals' empty p shells aren't projected on, so their neighbours' counts and shares take in part of that weight.", "These states are calculated without spin–orbit coupling, which would split Pt 5d.", "The remaining notes are on the crystal's structure and ground state.", "A real form can lie above another if it is made at high pressure or temperature. DFT can also misrank two forms, as r²SCAN puts rutile above anatase, and hcp Co above bcc."], "caution": "The crystal's structure or ground state is in some doubt; see the notes after the results.", "values": {"filled_shells": {"Pt 5d": {"electrons_per_atom": 9.0, "centre_eV": -3.79, "lower_mark_eV": -6.5, "upper_mark_eV": -1.1}, "Si 3p": {"electrons_per_atom": 2.6, "centre_eV": -5.77, "lower_mark_eV": -8.0, "upper_mark_eV": -2.1}}, "states_at_the_fermi_level_per_eV_per_atom": 0.17, "mean_states_per_eV_per_atom_in_ranges_from_the_fermi_level": {"−1.5 to 0 eV": 0.64, "−0.3 to 0 eV": 0.47, "0 to 0.3 eV": 0.099, "0 to 1.5 eV": 0.37}, "shares_at_the_fermi_level_percent": {"Pt 5d": 86, "Si 3p": 7, "the rest": 7}, "states_at_the_fermi_level_per_eV_per_atom_of_its_element": {"Pt 5d": 0.19, "Si 3p": 0.045}}, "structure": {"cell": {"a": 5.465, "c": 3.941}, "sites": [["Pt", "2a", 0, 0, 0], ["Pt", "4h", 0.181, 0.681, 0.5], ["Si", "2d", 0, 0.5, 0]], "relaxed_in": "r²SCAN", "starting_structure": "a calculated one from the Alexandria database"}, "ground_state": {"method": "r²SCAN", "program": "our DFT code", "energy_above_hull_meV_per_atom": 134, "magnetic_order": "none"}, "notes_on_the_results": {"notes": ["Within 1.5 eV of the Fermi level the density of states, per eV and atom and averaged over about 0.1 eV, is highest (1.10) at −0.45 eV. It stays above half of that from −0.93 to −0.18 eV. Within 1.5 eV of the Fermi level it is lowest (0.094) at +0.15 eV.", "The remaining notes are on the crystal's structure and ground state.", "Another structure of this formula, one from the Materials Project in space group Pnma, lies 63 meV per atom below the crystal."]}, "run_times": {"this_property": ["Our DFT code, r²SCAN single point with density of states (8 atoms, 441 k-points, 2,448-point k-mesh for the density of states): 9 s on 16 vCPUs (AMD EPYC)."]}}